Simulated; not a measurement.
{"formula": "K2CuSb", "space_group": "Cmcm", "property": "band gap under pressure", "method": {"name": "r²SCAN+rVV10, from cells of slightly less and more volume with the shape and atoms relaxed, at 0 K", "program": "dft", "known_error": "In our tests of r²SCAN on nine mostly stiff crystals without moments, the gap's dE/d ln V was on average 1.0 eV from the measured one and its dE/dP 7 meV per GPa, though a soft crystal's error per GPa can be many times that."}, "notes": ["The slopes leave out spin–orbit coupling, which can change them.", "The remaining notes are on the crystal's structure and ground state.", "The gap in r²SCAN+rVV10 is typically 20 to 30% too narrow, by our tests."], "caution": "Some of these results are doubtful; see the notes after them.", "values": {"gap_slope_with_pressure_meV_per_GPa": -11.8, "gap_slope_with_log_volume_eV": 0.25, "least_direct_gap_slope_with_log_volume_eV": 0.45, "hydrostatic_bulk_modulus_GPa": 20.9}, "structure": {"cell": {"a": 10.451, "b": 7.86, "c": 6.164}, "sites": [["K", "8g", 0.168, 0.3445, 0.25], ["Cu", "4a", 0, 0, 0], ["Sb", "4c", 0, 0.7506, 0.25]], "relaxed_in": "r²SCAN+rVV10", "starting_structure": "a calculated one from the Materials Project"}, "ground_state": {"method": "r²SCAN+rVV10", "program": "dft", "energy_above_hull_meV_per_atom": 30, "band_gap_eV": 1.3, "band_gap_with_spin_orbit_eV": 1.29, "magnetic_order": "none"}, "notes_on_the_results": {"notes": ["With 2% less and more volume (steps of 0.02 in ln V), and the shape and atoms relaxed, the pressure changes by +0.44 and −0.40 GPa, which is a bulk modulus of 20.9 GPa. Each 1% of volume changes a by 0.37%, b by 0.16% and c by 0.46%.", "The r²SCAN+rVV10 gap changes by −5 meV when squeezed and by +5 meV when stretched, so dE/d ln V is 0.25 eV and dE/dP is −11.8 meV per GPa.", "The least direct gap changes by −10 meV when squeezed and by +8 meV when stretched, so its dE/d ln V is 0.45 eV and its dE/dP is −21.6 meV per GPa.", "A slope of under 1 eV in the volume is within the method's error, so even its sign is unsure."]}, "run_times": {"this_property": ["r²SCAN+rVV10 relaxation in a fixed cell, 6 runs (8 atoms, 144 k-points): from 6 s (1 step) to 14 s (4 steps) on 16 vCPUs (AMD EPYC), summing to 62 s.", "r²SCAN+rVV10 single point with band energies, 3 runs (8 atoms, 36 k-points): from 16 s to 21 s (both of those: bands at 58 k-points) on 4 vCPUs (AMD EPYC), summing to 56 s.", "Together these used 20 vCPU-minutes."]}}